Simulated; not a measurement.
{"formula": "Ti3WB4", "space_group": "Pm", "property": "optical response and colour of a metal", "method": {"name": "r²SCAN", "program": "dft", "known_error": "In our tests on 21 metals, its reflectance near 633 nm missed the measured one by 4 percentage points in the median, but by 19 to 28 in copper, TiN and AuAl₂, and in an earlier test by 38 in VN."}, "notes": ["The spectrum is that of independent particles, without local fields or spin–orbit coupling. The free electrons' damping isn't calculated, but taken as 0.1 eV. The transitions between bands are smeared by 0.1 eV, and their lifetimes, which would smooth peaks and dips, are left out.", "A reflectance is a flat surface's at normal incidence, and the colour is that of its mirror reflection in daylight. They and ε are means over polarisations. The film is free-standing and has that mean ε, and the sunlight is AM1.5G. The sphere is far smaller than the wavelength, and a value for a range is a mean over photon energy.", "The lowest plasmon is taken as the first energy at which ε₁ rises through zero with an ε₂ under 2, or under 5 if that zero is sharp. The strongest peak of energy loss can lie far higher. Over 8 eV ε₁ often grazes zero, so the plasmon can be many eV wide, and another zero could have counted. Its energy hasn't been tested against measurement."], "values": {"unscreened_plasma_energy_of_free_electrons_eV": 3.77, "least_unscreened_plasma_energy_over_polarisations_eV": 2.8, "polarisation_of_plasmon_and_onset": "in the direction in which the crystal conducts best", "lowest_plasmon_eV": 8.65, "interband_onset_eV": null, "reflectance_percent": {"450 nm": 48, "550 nm": 50, "633 nm": 50, "650 nm": 50}, "permittivity_at_633_nm": {"ε1": 7.9, "ε2": 20}, "interband_ε2": {"0.5 eV": 50, "0.75 eV": 28, "1 eV": 21, "1.25 eV": 21, "1.5 eV": 21, "2 eV": 20, "3 eV": 16, "5 eV": 10}, "colour_CIELAB": {"L*": 76, "a*": -1, "b*": 2, "C*": 2}, "sunlight_absorbed_by_an_opaque_piece_percent": 47, "daylight_through_a_10_nm_film_percent": 22, "width_of_hyperbolic_range_eV": 0.0, "absorption_of_a_small_sphere_in_water_um2_per_um3": {"400 to 700 nm": 12, "700 to 1350 nm": 5.1}, "mean_interband_ε2_from_800_to_2500_nm": 27}, "structure": {"cell": {"a": 4.536, "b": 3.045, "c": 6.019, "beta": 90.39}, "sites": [["Ti", "1a", 0, 0, 0], ["Ti", "1a", 0.26, 0, 0.4964], ["Ti", "1b", 0.5042, 0.5, 0.849], ["W", "1b", 0.7563, 0.5, 0.3516], ["B", "1a", 0.479, 0, 0.1434], ["B", "1a", 0.7754, 0, 0.6415], ["B", "1b", 0.2756, 0.5, 0.204], ["B", "1b", 0.9809, 0.5, 0.7019]], "relaxed_in": "r²SCAN", "starting_structure": "a guess, made by putting other elements into another crystal's structure, and relaxing or resizing it with learned potentials"}, "ground_state": {"method": "r²SCAN", "program": "dft", "energy_above_hull_meV_per_atom": 0, "magnetic_order": "none"}, "notes_on_the_results": {"notes": ["The free electrons' plasma energy is 3.77 eV (5.0 along b, 3.1 at 3° from a and 2.8 nearly perpendicular to the ab plane). The plasmon is given for light polarised in the direction in which the crystal conducts best. That polarisation's ε₁ first rises through zero at 1.37 eV, but with an ε₂ of 20 that is too damped to count as a plasmon. The lowest zero that is sharp, or has little loss, is the plasmon at 8.65 eV.", "For light polarised in the direction in which the crystal conducts best, the ε₂ of the transitions between bands is already over 1 at 0.3 eV, the lowest energy that is looked at, so no onset is given. A clear window, in which it stays under 1 just above the plasmon, is looked for only where the plasmon lies under 5 eV.", "At 633 nm, depending on the polarisation, the reflectance runs from 49 to 52%, a contrast of 3 points.", "The absorption of a small sphere of it in water has no strong, clear peak between 0.5 and 5 eV, but rises to 43 μm² per μm³ by 5 eV. The sphere's plasmon needs ε₁ near −3.5 and a small ε₂.", "From 4.15 eV to 5.12 eV, ε₁ is negative for one polarisation and positive for another, and that is the widest of several such stretches. But to count as hyperbolic it has to be larger in size than ε₂ in both, and no such range is 0.05 eV wide. Within that stretch it comes nearest at 4.84 eV, where ε is −0.62 + 11i at 24° from c and 2.5 + 11i along b."]}, "run_times": {"this_property": ["r²SCAN single point with independent-particle optics (8 atoms, 700 k-points, 49 empty bands, k·p interpolation between the k-points): 15 min on 4 vCPUs (AMD EPYC)."]}}